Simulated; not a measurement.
{"reaction": "SiMe3(iBu) → SiHMe3 + Me2C=CH2", "what": "β-Hydride elimination from iBu in isobutyltrimethylsilane, in the gas", "ligands": {"Me": "methyl", "iBu": "isobutyl"}, "about": "Each species is calculated as one uncharged molecule in vacuum, in its lowest form found, whatever its form in a real solid, liquid or vapour. Molecules are chosen to fill series, and some have never been made.", "series": ["β-Hydride elimination from iBu in MMe3(iBu), in the gas", "β-Hydride elimination from X in SiMe3X, in the gas", "β-Hydride elimination from iBu in Si(iBu)Z3, in the gas"], "method": {"program": "The DFT code, in Gaussian basis sets, with all electrons and scalar relativity (X2C).", "structures": "Shapes, conformers and spins were searched with the learned potential OrbMol-v2. The lowest few of each spin were then relaxed in PBE0-D3(BJ), which also gave the harmonic vibrations. That used x2c-TZVPPall on C and H, and the energies' basis on other atoms.", "energies": "Single points on those structures, each with a search for lower electronic states, in x2c-TZVPPall (quadruple zeta from K on) with added diffuse functions, and with no counterpoise correction. Open shells are unrestricted, and so is a singlet where that lowers it. Each species has the spin that is lowest in ωB97M-V, which is the main method. ωB97M(2) is a double hybrid.", "CCSD(T)": "On restricted Hartree–Fock orbitals, in x2c-TZVPPall, plus MP2's change on going to x2c-QZVPPall with added diffuse functions. Hf to Hg instead have cc-pwCVTZ-PP and cc-pwCVQZ-PP, with core potentials. The valence is correlated, with any shells just under it, and the rest is frozen. It isn't extrapolated to a complete basis.", "thermal_terms": "An ideal gas at 1 bar, of rigid rotors with PBE0-D3(BJ)'s unscaled harmonic vibrations. The entropy of modes under about 100 cm⁻¹ is damped by Grimme's formula. Only one conformer counts, so entropies and free energies of floppy molecules are rough. All the methods share these terms, and the spin–orbit shift.", "charges_and_bond_orders": "Intrinsic charges and spin populations come from the DFT code's own form of intrinsic atomic orbitals, and bond orders are Wiberg–Mayer indices in similar orbitals.", "spin_orbit_coupling": "Only degenerate radicals' first-order lowering is counted, from their PBE0 orbitals, or for a free atom from the DFT code's built-in PBE atom."}, "check_against_measurements": "This kind of step is unchecked, as the check had no such case. On 16 measured enthalpies of reductive elimination (of H2, CH4, SiH4 or a halogen, mostly from groups 13 and 14), ωB97M-V is off by a mean of 11 kJ/mol (3.7%), and passes the marks that were set beforehand.", "check_of_the_search": "Of 139 random reactions that were searched again, with 2.5 times the effort and other random starts, 0 of 263 species and 2 of 32 saddles came out over 4 kJ/mol lower. The largest fall in a barrier was 41 kJ/mol (13%). The reaction enthalpies moved by a mean of 0.1 kJ/mol (0.04%). That leaves out 1 whose repeat hadn't ended.", "products_less_reactants": {"enthalpy_at_298_K_kJ_per_mol": {"ωB97M-V": 107.2, "PBE0-D3(BJ)": 114.1, "r²SCAN-D4": 104.9, "ωB97M(2)": 106.7, "CCSD(T)": 104.1}, "agreement": "The 5 values agree on its sign. They span 10 kJ/mol, or 9% of ωB97M-V's.", "its_parts_kJ_per_mol": {"ωB97M-V electronic energy": 122.0, "spin–orbit shift": 0.0, "PBE0-D3(BJ) zero-point energy": -16.2, "heating to 298 K": 1.4}, "PBE0-D3(BJ)_entropy_at_298_K_J_per_mol_K": 162, "ωB97M-V_Gibbs_energy_at_1_bar_kJ_per_mol": {"298 K": 59, "500 K": 25, "700 K": -10}, "D3(BJ)_dispersion's_part_of_PBE0's_value_kJ_per_mol": 17.8}, "barrier": {"path": "One step, in the reactant's spin, in which a hydrogen moves from the ligand's β carbon to the centre, through a four-membered ring. No other mechanism was searched, and one may be faster.", "search": "It's the lowest found in 16 tries with the learned potential OrbMol-v2, refined in PBE0-D3(BJ). It was followed downhill to both sides in PBE0-D3(BJ) too.", "check_against_measurements": "This reaction counts as unchecked, as the check had too few cases like it. A check on 9 measured activation energies (of β-hydride elimination from alkyls of B, Al and Ga, and of the decay of SiH4, Si2H6 and GeH4) missed its marks, as only 5 gave a saddle in PBE0. With ωB97M-V added for such saddles, 9 of the same cases give one, and ωB97M-V is off by a mean of 10 kJ/mol (6.3%), and most on Si2H6, whose saddle lies under its products. Its changes between like molecules are 83% off, and too few are clear for a verdict.", "from_the_separate_reactants_to_the_saddle_without_tunnelling": {"enthalpy_at_298_K_kJ_per_mol": {"ωB97M-V": 336.5, "PBE0-D3(BJ)": 328.8, "r²SCAN-D4": 318.3, "ωB97M(2)": 341.5, "CCSD(T)": 340.9}, "agreement": "The 5 values agree on its sign. They span 23 kJ/mol, or 7% of ωB97M-V's.", "its_parts_kJ_per_mol": {"ωB97M-V electronic energy": 353.0, "spin–orbit shift": 0.0, "PBE0-D3(BJ) zero-point energy": -16.0, "heating to 298 K": -0.4}, "PBE0-D3(BJ)_entropy_at_298_K_J_per_mol_K": -9, "ωB97M-V_Gibbs_energy_at_1_bar_kJ_per_mol": {"298 K": 339, "500 K": 341, "700 K": 343}, "D3(BJ)_dispersion's_part_of_PBE0's_value_kJ_per_mol": -3.8}, "saddle_in_PBE0-D3(BJ)": {"imaginary_wavenumber_cm⁻¹": 644, "breaking": [{"bond": "C–H", "length_Å": 1.777, "order": 0.15}, {"bond": "Si–C", "length_Å": 2.258, "order": 0.32}], "forming": [{"bond": "Si–H", "length_Å": 1.63, "order": 0.46}], "moving_hydrogen's_intrinsic_charge_e": -0.25, "centre's_intrinsic_charge_e": 1.16, "atoms_Å": "Si 0.000 0.000 0.000; C 0.478 -0.823 -1.633; H 0.990 -1.770 -1.441; H -0.410 -1.049 -2.226; H 1.160 -0.198 -2.214; C -1.351 1.320 0.060; H -0.969 2.300 -0.233; H -1.742 1.414 1.077; H -2.188 1.044 -0.585; C 1.549 1.110 0.267; H 1.606 1.818 -0.569; H 2.480 0.537 0.278; H 1.496 1.692 1.190; C -1.767 -1.454 2.390; C -0.492 -1.732 1.663; C -0.351 -3.103 1.088; C 0.635 -0.979 1.934; H -2.636 -1.774 1.817; H -1.868 -0.399 2.639; H -1.737 -2.018 3.329; H -1.177 -1.118 0.142; H 0.521 -3.182 0.441; H -1.239 -3.401 0.532; H -0.211 -3.796 1.925; H 0.583 -0.159 2.639; H 1.617 -1.363 1.690"}}, "rates": {"method": "Transition-state theory for this one path, with no tunnelling or recrossing. It's capped where the step or its reverse would outrun the collisions of hard spheres 5 Å across. It's the forward rate alone, in the high-pressure limit, so a small molecule at a reactor's pressure can be far slower, and a surface far faster. The rates aren't checked against measurements, and an error of 10 kJ/mol changes one 8-fold at 300 °C. The methods share their entropies, whose error can be tenfold too, and isn't in the spread.", "200 °C": {"log10_of_the_rate_per_s": {"ωB97M-V": -24.6, "PBE0-D3(BJ)": -23.8, "r²SCAN-D4": -22.6, "ωB97M(2)": -25.2, "CCSD(T)": -25.1}, "spread_across_methods_in_powers_of_ten": 2.6, "in_ωB97M-V": {"set_by": "the saddle", "ΔH_kJ_per_mol": 337, "log10_of_the_prefactor_of_exp(−ΔH/RT)_per_s": 12.5}}, "300 °C": {"log10_of_the_rate_per_s": {"ωB97M-V": -18.1, "PBE0-D3(BJ)": -17.4, "r²SCAN-D4": -16.4, "ωB97M(2)": -18.5, "CCSD(T)": -18.5}, "spread_across_methods_in_powers_of_ten": 2.1, "in_ωB97M-V": {"set_by": "the saddle", "ΔH_kJ_per_mol": 337, "log10_of_the_prefactor_of_exp(−ΔH/RT)_per_s": 12.6}}, "400 °C": {"log10_of_the_rate_per_s": {"ωB97M-V": -13.4, "PBE0-D3(BJ)": -12.8, "r²SCAN-D4": -12.0, "ωB97M(2)": -13.8, "CCSD(T)": -13.8}, "spread_across_methods_in_powers_of_ten": 1.8, "in_ωB97M-V": {"set_by": "the saddle", "ΔH_kJ_per_mol": 337, "log10_of_the_prefactor_of_exp(−ΔH/RT)_per_s": 12.7}}}, "species": [{"species": "SiMe3(iBu)", "name": "isobutyltrimethylsilane", "formula": "C7H18Si", "spin": "singlet", "starts_relaxed": {"by the learned potential": 32, "by DFT, until clearly higher": 3}, "in_PBE0-D3(BJ)": {"bonds_to_the_centre": [{"ligand": "Me", "count": 3, "distances_Å": {"Si–C": 1.877}, "bond_order": 0.9, "relaxed_force_constant_N_per_m": 282, "ligand's_intrinsic_charge_e": -0.3}, {"ligand": "iBu", "count": 1, "distances_Å": {"Si–C": 1.888}, "bond_order": 0.88, "relaxed_force_constant_N_per_m": 269, "ligand's_intrinsic_charge_e": -0.28}], "angles_degrees": {"C–Si–C": [108, 109, 110, 112]}, "centre's_charge_e": {"intrinsic": 1.17, "Bader": 2.84}, "dipole_moment_D": 0.09, "highest_filled_level_eV": -7.78, "orbital_gap_eV": 7.53, "zero_point_energy_kJ_per_mol": 611.0, "entropy_at_298_K_J_per_mol_K": 459, "strongest_harmonic_infrared_bands_[cm⁻¹,km/mol]": [[856, 165], [876, 134], [1272, 87], [3110, 63], [3120, 79]], "atoms_Å": "Si 0.000 0.000 0.000; C -0.043 -0.141 1.871; H 0.914 0.148 2.311; H -0.814 0.507 2.295; H -0.260 -1.165 2.185; C 0.451 1.769 -0.438; H -0.310 2.464 -0.074; H 1.400 2.045 0.028; H 0.552 1.921 -1.514; C 1.298 -1.172 -0.681; H 2.283 -0.942 -0.267; H 1.372 -1.105 -1.768; H 1.064 -2.208 -0.426; C -3.240 -1.429 -2.398; C -1.824 -0.957 -2.097; C -1.401 0.113 -3.093; C -1.707 -0.478 -0.649; H -3.549 -2.220 -1.711; H -3.949 -0.602 -2.292; H -3.326 -1.812 -3.418; H -1.153 -1.815 -2.224; H -1.532 -0.233 -4.120; H -2.004 1.017 -2.965; H -0.354 0.394 -2.969; H -2.080 -1.267 0.014; H -2.382 0.374 -0.496"}}, {"species": "SiHMe3", "name": "trimethylsilane", "formula": "C3H10Si", "spin": "singlet", "starts_relaxed": {"by the learned potential": 16, "by DFT, until clearly higher": 1}, "in_PBE0-D3(BJ)": {"bonds_to_the_centre": [{"ligand": "H", "count": 1, "distances_Å": {"Si–H": 1.493}, "bond_order": 0.92, "relaxed_force_constant_N_per_m": 271, "ligand's_intrinsic_charge_e": -0.16}, {"ligand": "Me", "count": 3, "distances_Å": {"Si–C": 1.873}, "bond_order": 0.91, "relaxed_force_constant_N_per_m": 285, "ligand's_intrinsic_charge_e": -0.29}], "angles_degrees": {"C–Si–C": [110], "C–Si–H": [109]}, "centre's_charge_e": {"intrinsic": 1.03, "Bader": 2.81}, "dipole_moment_D": 0.59, "highest_filled_level_eV": -8.54, "orbital_gap_eV": 8.36, "zero_point_energy_kJ_per_mol": 311.5, "entropy_at_298_K_J_per_mol_K": 331, "strongest_harmonic_infrared_bands_[cm⁻¹,km/mol]": [[868, 61], [911, 317], [1273, 77], [2176, 158], [3130, 58]], "atoms_Å": "Si 0.000 0.000 0.000; H -1.474 -0.203 0.126; C 0.868 -1.176 1.171; H 0.572 -0.993 2.206; H 1.953 -1.056 1.107; H 0.632 -2.216 0.934; C 0.400 1.775 0.447; H 0.096 2.003 1.471; H -0.112 2.474 -0.218; H 1.474 1.962 0.366; C 0.504 -0.354 -1.769; H -0.006 0.313 -2.466; H 1.581 -0.216 -1.899; H 0.263 -1.381 -2.051"}}, {"species": "Me2C=CH2", "name": "isobutene", "formula": "C4H8", "smiles": "C=C(C)C", "spin": "singlet"}], "run_times": ["search over shapes, conformers and spins, with the learned potential OrbMol-v2, 3 runs (12 to 26 atoms): 18 to 87 s each on 4 vCPUs (AMD EPYC, Intel Xeon).", "PBE0-D3(BJ) relaxations and vibrations, in the DFT code (26 atoms): 148 s on 8 vCPUs (AMD EPYC).", "single points in four functionals, with PBE0's charges and bond orders, in the DFT code, 2 runs (26 atoms): 103 to 136 s each on 8 vCPUs (AMD EPYC).", "PBE0-D3(BJ) relaxations and vibrations, in the DFT code, 2 runs (12 to 14 atoms): 16 to 23 s each on 4 vCPUs (AMD EPYC).", "single points in four functionals, with PBE0's charges and bond orders, in the DFT code, 2 runs (12 to 14 atoms): 48 to 53 s each on 4 vCPUs (AMD EPYC).", "CCSD(T) in a triple-zeta basis, and MP2 in a quadruple-zeta one, in the DFT code, 2 runs (26 atoms): 438 to 696 s each on 32 vCPUs (AMD EPYC, Intel Xeon).", "CCSD(T) in a triple-zeta basis, and MP2 in a quadruple-zeta one, in the DFT code (14 atoms): 14 s on 16 vCPUs (AMD EPYC).", "CCSD(T) in a triple-zeta basis, and MP2 in a quadruple-zeta one, in the DFT code (12 atoms): 16 s on 8 vCPUs (AMD EPYC).", "search for the saddle point, with the learned potential OrbMol-v2 (26 atoms): 619 s on 4 vCPUs (AMD EPYC).", "PBE0-D3(BJ) saddle search and vibrations, in the DFT code (26 atoms): 225 s on 8 vCPUs (AMD EPYC)."]}